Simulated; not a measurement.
{"formula": "RbInP2O7", "space_group": "P2_1/c", "property": "Bader charges", "method": {"name": "r²SCAN, with Bader's analysis of the density", "program": "our DFT code", "known_error": "In our tests on over 100 crystals, our DFT code's and VASP's mean charges of an element differed by 0.01 e in the median, and by about 0.3 e at most, in perchlorates, where our DFT code's match a calculation with all the electrons."}, "notes": ["Sites are numbered by element in the order of the structure's list, and are given only where an element's atoms differ by 0.05 e or more.", "A Bader charge is not an oxidation state: in a salt it's usually smaller, and in an alloy it also counts how the atoms share the space.", "Our own script averages the atoms' charges, and gives any maximum of the density on a bond between two like atoms of a non-metal or metalloid to those atoms.", "The remaining notes are on the crystal's structure and ground state.", "The gap in r²SCAN is typically 20 to 30% too narrow, by our tests."], "values": {"mean_charges_e": {"Rb": 0.9, "In": 2.16, "P": 3.88, "O": -1.55}, "charges_of_unlike_sites_e": {"O1": -1.53, "O2": -1.54, "O3": -1.54, "O4": -1.55, "O5": -1.61, "O6": -1.53, "O7": -1.53}, "mean_basin_volumes_Å3": {"Rb": 26.2, "In": 11.2, "P": 2.8, "O": 16.4}}, "structure": {"cell": {"a": 7.553, "b": 10.481, "c": 8.536, "beta": 105.56}, "sites": [["Rb", "4e", 0.1844, 0.1818, 0.0536], ["In", "4e", 0.2362, 0.5992, 0.2573], ["P", "4e", 0.1302, 0.5988, 0.8257], ["P", "4e", 0.4375, 0.6364, 0.6889], ["O", "4e", 0.0067, 0.0016, 0.2215], ["O", "4e", 0.0755, 0.731, 0.7539], ["O", "4e", 0.1371, 0.5913, 0.0022], ["O", "4e", 0.3232, 0.604, 0.5194], ["O", "4e", 0.335, 0.5687, 0.8109], ["O", "4e", 0.3697, 0.0805, 0.7672], ["O", "4e", 0.4528, 0.7217, 0.2302]], "relaxed_in": "r²SCAN", "starting_structure": "a measured one from the Crystallography Open Database"}, "ground_state": {"method": "r²SCAN", "program": "our DFT code", "energy_above_hull_meV_per_atom": 0, "magnetic_order": "none"}, "notes_on_the_results": {"notes": ["The basins leave out 3% of the cell, where the density is under 0.001 electrons per bohr³."]}, "run_times": {"this_property": ["Our DFT code, r²SCAN single point with Bader charges (44 atoms, 60 k-points): 33 s on 16 vCPUs (AMD EPYC)."]}}